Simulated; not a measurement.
{"series": "recombinative desorption, as the site changes (reaction: CH₃* + H* → CH₄(g); crystal: Si; face: (001)-2×1 with rebonded SB steps; cover of the other sites: H; site's atoms: Ge and Ge)", "what_changes": "the site", "about": "These values are gathered from the members' own records, and the series may have further members that aren't given here. A pair of members is compared in the methods that have both. The methods disagree on it if two put it in opposite orders, each by more than any stated margin, and it's otherwise too close to tell if one is within that margin. Signs are counted likewise. A percentage is null where the mean size is within the margin. Agreement between methods doesn't show that they're right.", "quantities": [{"quantity": "the barrier from the lowest earlier minimum on the surface to the saddle, in eV", "methods_and_checks": ["Plane-wave PAW DFT on slabs in the DFT code, with no zero-point terms. A learned potential proposed the structures, r²SCAN+rVV10 converged them, and any other method is a single point on those. This sort of step missed our check against measurements. Against 6 measured barriers to the desorption of H₂ from Si, Ge and diamond, and of HCl and HBr from Ge, with zero-point terms added and the lowest of our mechanisms for each, r²SCAN+rVV10 was off by 0.33 eV on average (15% of their mean size), and too high in 4. On the same structures the error was 0.34 eV (15%) in HSE06-D3(BJ), 0.43 eV (19%) in rev-vdW-DF2, 0.49 eV (21%) in RPBE. Of 8 differences over 0.3 eV between those cases, r²SCAN+rVV10 had the right sign in 8, and was off by 0.63 eV (39%) on average. Most of the references rest on desorption peaks with an assumed prefactor, and are uncertain by about 15%. The largest misses, on diamond, are each for one mechanism. RPBE has no dispersion term, so can put a state that dispersion binds, as it does a large adsorbed molecule, far too high. The methods' agreement is therefore also counted without it. A value “on a cluster” is a hybrid's on the slab, corrected to the named method on a cluster that is cut from it, and so isn't independent of that hybrid's."], "members": [{"member": "at the two atoms of the upper terrace's last dimer (Ge–CH₃ and Ge–H)", "r²SCAN+rVV10": 2.36, "CCSD(T) on a cluster": 2.62, "HSE06-D3(BJ)": 2.41, "rev-vdW-DF2": 2.14, "RPBE": 2.18, "ωB97M-V on a cluster": 2.7}, {"member": "at two neighbouring rebonded atoms at a step's foot (Ge–CH₃ and Ge–H)", "note": "Its own record lists a doubt.", "r²SCAN+rVV10": 2.47, "CCSD(T) on a cluster": 2.8, "HSE06-D3(BJ)": 2.52, "rev-vdW-DF2": 2.22, "RPBE": 2.27, "ωB97M-V on a cluster": 2.83}], "agreement": {"margin": 0.03, "all methods but CCSD(T) on a cluster and RPBE and ωB97M-V on a cluster": {"on_each_member's_sign": {"agree": 2, "disagree": 0}, "on_each_pair's_order": {"agree": 1, "disagree": 0}}, "all methods": {"on_each_member's_sign": {"agree": 2, "disagree": 0}, "on_each_pair's_order": {"agree": 1, "disagree": 0}}, "HSE06-D3(BJ) against r²SCAN+rVV10": {"on_each_member's_sign": {"agree": 2, "disagree": 0}, "on_each_pair's_order": {"agree": 1, "disagree": 0}, "mean_difference": 0.05, "mean_absolute_difference_as_percent_of_the_mean_size": 2.1, "mean_absolute_difference_in_changes_between_members_as_percent_of_their_mean_size": 0.0}, "rev-vdW-DF2 against r²SCAN+rVV10": {"on_each_member's_sign": {"agree": 2, "disagree": 0}, "on_each_pair's_order": {"agree": 1, "disagree": 0}, "mean_difference": -0.235, "mean_absolute_difference_as_percent_of_the_mean_size": 9.7, "mean_absolute_difference_in_changes_between_members_as_percent_of_their_mean_size": 27.3}, "CCSD(T) on a cluster against r²SCAN+rVV10": {"on_each_member's_sign": {"agree": 2, "disagree": 0}, "on_each_pair's_order": {"agree": 1, "disagree": 0}, "mean_difference": 0.295, "mean_absolute_difference_as_percent_of_the_mean_size": 12.2, "mean_absolute_difference_in_changes_between_members_as_percent_of_their_mean_size": 63.6}, "RPBE against r²SCAN+rVV10": {"on_each_member's_sign": {"agree": 2, "disagree": 0}, "on_each_pair's_order": {"agree": 1, "disagree": 0}, "mean_difference": -0.19, "mean_absolute_difference_as_percent_of_the_mean_size": 7.9, "mean_absolute_difference_in_changes_between_members_as_percent_of_their_mean_size": 18.2}, "ωB97M-V on a cluster against r²SCAN+rVV10": {"on_each_member's_sign": {"agree": 2, "disagree": 0}, "on_each_pair's_order": {"agree": 1, "disagree": 0}, "mean_difference": 0.35, "mean_absolute_difference_as_percent_of_the_mean_size": 14.5, "mean_absolute_difference_in_changes_between_members_as_percent_of_their_mean_size": 18.2}}}, {"quantity": "the largest rise on the whole way from the reactants to the products, any desorption included, in eV", "methods_and_checks": ["Plane-wave PAW DFT on slabs in the DFT code, with no zero-point terms. A learned potential proposed the structures, r²SCAN+rVV10 converged them, and any other method is a single point on those. This sort of step missed our check against measurements. Against 6 measured barriers to the desorption of H₂ from Si, Ge and diamond, and of HCl and HBr from Ge, with zero-point terms added and the lowest of our mechanisms for each, r²SCAN+rVV10 was off by 0.33 eV on average (15% of their mean size), and too high in 4. On the same structures the error was 0.34 eV (15%) in HSE06-D3(BJ), 0.43 eV (19%) in rev-vdW-DF2, 0.49 eV (21%) in RPBE. Of 8 differences over 0.3 eV between those cases, r²SCAN+rVV10 had the right sign in 8, and was off by 0.63 eV (39%) on average. Most of the references rest on desorption peaks with an assumed prefactor, and are uncertain by about 15%. The largest misses, on diamond, are each for one mechanism. RPBE has no dispersion term, so can put a state that dispersion binds, as it does a large adsorbed molecule, far too high. The methods' agreement is therefore also counted without it. A value “on a cluster” is a hybrid's on the slab, corrected to the named method on a cluster that is cut from it, and so isn't independent of that hybrid's."], "members": [{"member": "at the two atoms of the upper terrace's last dimer (Ge–CH₃ and Ge–H)", "r²SCAN+rVV10": 2.36, "CCSD(T) on a cluster": 2.62, "HSE06-D3(BJ)": 2.41, "rev-vdW-DF2": 2.14, "RPBE": 2.18, "ωB97M-V on a cluster": 2.7}, {"member": "at two neighbouring rebonded atoms at a step's foot (Ge–CH₃ and Ge–H)", "note": "Its own record lists a doubt.", "r²SCAN+rVV10": 2.47, "CCSD(T) on a cluster": 2.8, "HSE06-D3(BJ)": 2.52, "rev-vdW-DF2": 2.22, "RPBE": 2.27, "ωB97M-V on a cluster": 2.83}], "agreement": {"margin": 0.03, "all methods but CCSD(T) on a cluster and RPBE and ωB97M-V on a cluster": {"on_each_member's_sign": {"agree": 2, "disagree": 0}, "on_each_pair's_order": {"agree": 1, "disagree": 0}}, "all methods": {"on_each_member's_sign": {"agree": 2, "disagree": 0}, "on_each_pair's_order": {"agree": 1, "disagree": 0}}, "HSE06-D3(BJ) against r²SCAN+rVV10": {"on_each_member's_sign": {"agree": 2, "disagree": 0}, "on_each_pair's_order": {"agree": 1, "disagree": 0}, "mean_difference": 0.05, "mean_absolute_difference_as_percent_of_the_mean_size": 2.1, "mean_absolute_difference_in_changes_between_members_as_percent_of_their_mean_size": 0.0}, "rev-vdW-DF2 against r²SCAN+rVV10": {"on_each_member's_sign": {"agree": 2, "disagree": 0}, "on_each_pair's_order": {"agree": 1, "disagree": 0}, "mean_difference": -0.235, "mean_absolute_difference_as_percent_of_the_mean_size": 9.7, "mean_absolute_difference_in_changes_between_members_as_percent_of_their_mean_size": 27.3}, "CCSD(T) on a cluster against r²SCAN+rVV10": {"on_each_member's_sign": {"agree": 2, "disagree": 0}, "on_each_pair's_order": {"agree": 1, "disagree": 0}, "mean_difference": 0.295, "mean_absolute_difference_as_percent_of_the_mean_size": 12.2, "mean_absolute_difference_in_changes_between_members_as_percent_of_their_mean_size": 63.6}, "RPBE against r²SCAN+rVV10": {"on_each_member's_sign": {"agree": 2, "disagree": 0}, "on_each_pair's_order": {"agree": 1, "disagree": 0}, "mean_difference": -0.19, "mean_absolute_difference_as_percent_of_the_mean_size": 7.9, "mean_absolute_difference_in_changes_between_members_as_percent_of_their_mean_size": 18.2}, "ωB97M-V on a cluster against r²SCAN+rVV10": {"on_each_member's_sign": {"agree": 2, "disagree": 0}, "on_each_pair's_order": {"agree": 1, "disagree": 0}, "mean_difference": 0.35, "mean_absolute_difference_as_percent_of_the_mean_size": 14.5, "mean_absolute_difference_in_changes_between_members_as_percent_of_their_mean_size": 18.2}}}, {"quantity": "the reaction energy, in eV", "methods_and_checks": ["Plane-wave PAW DFT on slabs in the DFT code, with no zero-point terms. A learned potential proposed the structures, r²SCAN+rVV10 converged them, and any other method is a single point on those. This sort of step missed our check against measurements. Against 6 measured barriers to the desorption of H₂ from Si, Ge and diamond, and of HCl and HBr from Ge, with zero-point terms added and the lowest of our mechanisms for each, r²SCAN+rVV10 was off by 0.33 eV on average (15% of their mean size), and too high in 4. On the same structures the error was 0.34 eV (15%) in HSE06-D3(BJ), 0.43 eV (19%) in rev-vdW-DF2, 0.49 eV (21%) in RPBE. Of 8 differences over 0.3 eV between those cases, r²SCAN+rVV10 had the right sign in 8, and was off by 0.63 eV (39%) on average. Most of the references rest on desorption peaks with an assumed prefactor, and are uncertain by about 15%. The largest misses, on diamond, are each for one mechanism. RPBE has no dispersion term, so can put a state that dispersion binds, as it does a large adsorbed molecule, far too high. The methods' agreement is therefore also counted without it. A value “on a cluster” is a hybrid's on the slab, corrected to the named method on a cluster that is cut from it, and so isn't independent of that hybrid's."], "members": [{"member": "at the two atoms of the upper terrace's last dimer (Ge–CH₃ and Ge–H)", "r²SCAN+rVV10": 1.11, "CCSD(T) on a cluster": 1.11, "HSE06-D3(BJ)": 1.11, "rev-vdW-DF2": 0.8, "RPBE": 0.52, "ωB97M-V on a cluster": 1.23}, {"member": "at two neighbouring rebonded atoms at a step's foot (Ge–CH₃ and Ge–H)", "note": "Its own record lists a doubt.", "r²SCAN+rVV10": 1.33, "HSE06-D3(BJ)": 1.38, "rev-vdW-DF2": 1.19, "RPBE": 0.86}], "agreement": {"margin": 0.03, "all methods but CCSD(T) on a cluster and RPBE and ωB97M-V on a cluster": {"on_each_member's_sign": {"agree": 2, "disagree": 0}, "on_each_pair's_order": {"agree": 1, "disagree": 0}}, "all methods": {"on_each_member's_sign": {"agree": 2, "disagree": 0}, "on_each_pair's_order": {"agree": 1, "disagree": 0}}, "HSE06-D3(BJ) against r²SCAN+rVV10": {"on_each_member's_sign": {"agree": 2, "disagree": 0}, "on_each_pair's_order": {"agree": 1, "disagree": 0}, "mean_difference": 0.025, "mean_absolute_difference_as_percent_of_the_mean_size": 2.0, "mean_absolute_difference_in_changes_between_members_as_percent_of_their_mean_size": 22.7}, "rev-vdW-DF2 against r²SCAN+rVV10": {"on_each_member's_sign": {"agree": 2, "disagree": 0}, "on_each_pair's_order": {"agree": 1, "disagree": 0}, "mean_difference": -0.225, "mean_absolute_difference_as_percent_of_the_mean_size": 18.4, "mean_absolute_difference_in_changes_between_members_as_percent_of_their_mean_size": 77.3}, "RPBE against r²SCAN+rVV10": {"on_each_member's_sign": {"agree": 2, "disagree": 0}, "on_each_pair's_order": {"agree": 1, "disagree": 0}, "mean_difference": -0.53, "mean_absolute_difference_as_percent_of_the_mean_size": 43.4, "mean_absolute_difference_in_changes_between_members_as_percent_of_their_mean_size": 54.5}}}]}